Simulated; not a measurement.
{"formula": "CoGa3", "space_group": "P4_2/mnm", "property": "dilute substitutional solute", "of": {"solute": "Cu"}, "method": {"name": "r²SCAN supercell, relaxed in a fixed cell and corrected for its strain", "program": "dft", "known_error": "In pure non-magnetic metals, plain r²SCAN missed 22 measured heats of solution by 0.13 eV on average and up to 0.5, 32 changes of volume by 0.6 Å³ and up to 3.8, with transition metals' the worst, and 18 bindings with a vacancy by 0.07 eV and up to 0.2, and all three heats at saturation were 0.3 to 0.7 eV too high; no compound was checked."}, "notes": ["One atom of Cu took the place of one of Ga or Co in a supercell of 64 atoms that repeats every 10.8 Å, and the atoms were relaxed in the fixed cell. Each of three unlike sites was calculated.", "An element's sites are numbered in the order in which the structure lists them."], "structure": {"cell": {"a": 6.179, "c": 6.404}, "sites": [["Co", "4f", 0.1561, 0.1561, 0], ["Ga", "4c", 0, 0.5, 0], ["Ga", "8j", 0.3481, 0.3481, 0.2578]], "relaxed_in": "r²SCAN", "starting_structure": "a measured one from the Crystallography Open Database"}, "values": {"replaces": "Ga", "site": ["Ga", "4c", 0, 0.5, 0], "heat_of_solution_from_its_element_eV": 0.0, "chemical_potential_of_the_replaced_atom_for_that_heat_from_its_element_eV": -0.14, "heat_of_solution_at_saturation_eV": 0.21, "change_of_volume_Å3_per_solute_atom": -2.2}, "ground_state": {"method": "r²SCAN", "program": "dft", "energy_above_hull_meV_per_atom": 0, "magnetic_order": "none"}, "notes_on_the_results": {"notes": ["Its heat of solution on Ga1 is 0.00 eV, counted from fcc Cu (space group Fm-3m). That is for the growth of the host that favours the solute most, with a chemical potential, counted from the element at 0 K, of −0.14 eV for Ga, in equilibrium with solid CoGa₂ (structure by analogy). The heat would be 0.08 eV on Ga2 and 0.71 eV on Co, in the growth that favours each. So those differences needn't be site preferences. The Cu prefers the site of Ga1 to that of Co by 1.12 eV where the host is grown poorest in Ga, and the site of Ga1 to that of Co by 0.57 eV where it is poorest in Co. At saturation the heat on Ga1 is 0.21 eV, with chemical potentials, counted from the elements at 0 K, of −0.21 eV for Cu and −0.14 eV for Ga, in equilibrium with solid CoGa₂ (structure by analogy) and solid CoCuGa₃ from our own calculations. That heat depends on how stable solid CoGa₂ and solid CoCuGa₃ really are, for which only a predicted structure was used. The higher the heat at saturation, the less dissolves.", "With the Cu on Ga1, relaxing moves the nearest atoms: 2 Co by 0.13 Å outwards. The Cu stays on the site, and as nearest neighbours has 2 Co at 2.46 Å and 8 Ga at 2.65 to 2.78 Å. By the cell's stress and the host's bulk modulus, each atom of Cu would shrink the crystal by 2.2 Å³, or 14% of a mean atom's volume. The Cu has next to no moment.", "On Ga2 the Cu would change the volume by −1.7 Å³, and has 3 Co at 2.47 to 2.53 Å and 5 Ga at 2.53 to 2.64 Å. On Co it would change the volume by +3.4 Å³, and has 8 Ga at 2.41 to 2.52 Å and 1 Co at 2.72 Å.", "No site between the atoms was calculated. Each cell was relaxed again after the Cu had been pushed 0.3 Å off its place, so that no symmetry could hold it. That gained no more than 0.02 eV. A lower form may still have been missed. Zero-point motion and the entropy of vibrations are left out."]}, "run_times": {"this_property": ["Choice of a supercell: 2 s on 16 vCPUs (AMD EPYC).", "r²SCAN single point, 9 runs: from 13 s (16 atoms, 768 k-points) to 5.0 min (64 atoms, 192 k-points) on 16 vCPUs (AMD EPYC), summing to 17 min.", "r²SCAN relaxation in a fixed cell, 9 runs (64 atoms, 3×3×3 k-mesh): from 56 s (4 steps) to 2.5 min (6 steps) on 16 vCPUs (AMD EPYC), summing to 14 min.", "Together these used 8.1 vCPU-hours.", "Its runs, timed or not, include those on the perfect crystal, but not any shared ones behind its elements' energies and its competing phases."]}}